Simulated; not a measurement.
{"formula": "K4Er3InO8", "space_group": "R-3m", "property": "band gap", "method": {"name": "HSE06, without phonons or spin–orbit coupling", "program": "our DFT code", "known_error": "In our tests on crystals other than halides to which it gave 4 to 6 eV, HSE06 missed 14 measured band gaps by 0.4 eV on average, nearly always too narrow, and 28 edges of absorption by as much, either way."}, "notes": ["Whether the gap is direct is left open, since the calculated cell is nearly 4 copies of a smaller one, whose bands it folds together.", "Real 4f levels can lie within the gap, and absorb light below it.", "The gap with spin–orbit coupling isn't calculated, since our PAW files with 4f electrons in the core are only scalar-relativistic.", "Spin–orbit coupling, which is left out, may narrow this gap.", "The remaining notes are on the crystal's structure and ground state.", "Er is calculated as trivalent, with its 4f electrons held in the core, so their moment and levels are left out. Its PAW file is pslibrary's, regenerated with an added f projector that was set by agreement with VASP."], "values": {"band_gap_eV": 4.53, "gap_type": null, "least_direct_gap_eV": null, "band_gap_with_spin_orbit_eV": null}, "structure": {"cell": {"a": 6.763, "c": 18.541}, "sites": [["K", "3a", 0, 0, 0], ["K", "9e", 0.5, 0, 0], ["Er", "9d", 0.5, 0, 0.5], ["In", "3b", 0, 0, 0.5], ["O", "6c", 0, 0, 0.2279], ["O", "18h", 0.1657, 0.8343, 0.5623]], "relaxed_in": "r²SCAN", "starting_structure": "a calculated one from the Alexandria database"}, "ground_state": {"method": "r²SCAN", "program": "our DFT code", "energy_above_hull_meV_per_atom": 18, "band_gap_eV": 3.63, "magnetic_order_without_4f_moments": "none"}, "run_times": {"this_property": ["Our DFT code, HSE06 single point with band energies (16 atoms, 25 k-points, bands at 3 k-points): 36 s on 16 vCPUs (AMD EPYC)."]}}